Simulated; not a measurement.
{"material": "Fm-3m Al(111) on Fd-3m LaRh₂(111)", "family": "joints between two conductors", "design": {"substrate": "LaRh2", "film": "Al", "fit": 1}, "method": "One abrupt interface between two stoichiometric slabs in vacuum, at 0 K, with the film strained to the substrate. Indices are on the axes of each space group's standard setting. Each crystal was relaxed beforehand in r²SCAN+rVV10 in VASP. The learned potential PET-MAD ranked its faces and endings, and with D3 chose the arrangement, and but for magnetic metals and some other magnets set the film's thinning and inner displacements and each slab's far face, which DFT holds as they are. r²SCAN+rVV10 in our DFT code (PAW, 480 eV, dipole correction) relaxed up to 6 Å on each side of the interface, and the same atoms of each slab alone, for up to three pairs of endings. The values are those of the pair with the highest work of separation less the cost of its two cuts, which is the potential's less what the bare slabs gain in DFT.", "check_against_measurements": {"summary": "The works were compared with published values for 30 pairs. The 6 pairs of solid elements, whose values rest on estimated surface energies, were 0.27 J/m² off (root mean square), but the 24 of a metal on a carbide, nitride or boride, mostly measured as liquid drops and then raised by 28% (the median by which the solid metals' calculated surface energies exceed their liquids' measured surface tensions), were 1.3 J/m² too high on average, and their differences hardly beat predicting none (1.15 against 1.26 J/m²). The work functions of 41 faces, nearly all of elements, were 0.31 eV off, and 0.11 eV too low on average. Works between other compounds, and the distance, are unchecked. About a fifth of the library was added after this comparison: most of its magnets, ordered alloys and semimetals, every crystal of over 24 atoms, and those with Pr, Nd or a noble gas.", "properties": {"work of separation": {"bar": "missed, with an error in a change of 1.18 J/m², against a bar of 0.45 and 1.44 for predicting no change", "least_change_taken_as_resolved": "1.45 J/m²"}, "contact potential": {"bar": "missed, with an error in a change of 0.41 eV, against a bar of 0.30 and 0.82 for predicting no change", "least_change_taken_as_resolved": "0.45 eV"}}}, "warnings": ["Nothing tests how far the two crystals would react in time, or whether this interface could be grown. Other faces, endings or oxygen contents can give very different values."], "caution": "Some of these results are doubtful; see the notes after them.", "substrate": {"formula": "LaRh2", "space_group": "Fd-3m", "lattice_lengths_A": [7.628, 7.628, 7.628], "face": "(111)", "cells_in_the_ending": 1, "outer_planes_before_relaxing": "Rh, La at 0.6 Å, Rh₃ at 2.2 Å", "on_the_relaxed_bare_face": "each element's outermost atom lies at a depth of 0.0 Å for Rh and 0.3 Å for La", "bare_work_function_eV": 3.05}, "film": {"formula": "Al", "space_group": "Fm-3m", "lattice_lengths_A": [3.978, 3.978, 3.978], "face": "(111)", "cells_in_the_ending": 1, "outer_planes_before_relaxing": "Al, Al at 2.3 Å", "note": "The lattice lengths are the unstrained crystal's, and the bare levels the strained film's.", "bare_work_function_eV": 4.11}, "fit": "4 cells of Al(111) on 1 of LaRh₂(111), with [1-10] along [10-1], in 25.2 Å² and 42 atoms; the film is strained by −4.1% and −4.1% in the plane and +3.2% along its normal", "values": {"work_of_separation_J_per_m2": 3.68, "shortest_distance_across_A": 2.43, "contact_potential_eV": 1.06}, "standard_errors": {}, "definitions": {"work_of_separation_J_per_m2": "The energy to part the interface into two relaxed slabs, with the film still strained.", "shortest_distance_across_A": "The shortest distance between an atom of the substrate and one of the film.", "contact_potential_eV": "The film's work function less the substrate's, on the bare faces that join."}, "search": ["the learned potential PET-MAD, with D3's dispersion, relaxed 32 placings of 2 pairs of endings, and has a work of separation of 3.83 J/m² for this one", "LaRh₂ ends, before relaxing and in one cell of its face, in Rh, La at 0.6 Å, Rh₃ at 2.2 Å"], "other_endings": ["in the same DFT with LaRh₂ ending in La, Rh₃ at 1.7 Å, which ranks 1.09 J/m² behind: contact potential +2.02 eV and work of separation 2.60 J/m², with a bare work function of 2.09 eV for LaRh₂ and Al–Rh nearest across (its joined cell's furthest atom, of Al, moved 3.51 Å; less sure, for a rearranged joined cell)"], "bonding": "shortest distance across 2.43 Å (Al–Rh, the film's atom first); contacts within 1.17 times their covalent radii and 0.7 Å of both atoms' shortest: Al–Rh 23.8 per nm² at 2.43–2.59 Å, Al–La 11.9 per nm² at 3.16–3.19 Å", "structure": {"cell_A": [[5.394, 0.0, 0.0], [-2.697, 4.671, 0.0], [0.0, 0.0, 40.32]], "symbols": "La Rh Rh Rh La Rh La Rh Rh Rh La Rh La Rh Rh Rh La Rh Al Al Al Al Al Al Al Al Al Al Al Al Al Al Al Al Al Al Al Al Al Al Al Al", "substrate_atoms": 18, "positions_from_the_learned_potential_A": [[0.01, 3.12, 7.03], [4.07, 0.77, 8.48], [1.34, 0.76, 8.48], [2.7, 3.14, 8.48], [-0.0, 3.11, 10.23], [2.7, 1.55, 10.6], [2.69, 4.67, 11.23], [1.35, 2.34, 12.86], [-1.35, 2.34, 12.86], [2.7, -0.0, 12.86], [0.0, 0.0, 14.53], [0.0, 3.12, 15.09], [2.69, 1.55, 15.54], [-1.35, 3.89, 17.3], [1.36, 3.89, 17.29], [0.01, 1.54, 17.27], [2.7, 1.55, 18.77], [-0.0, 0.02, 19.71], [-0.01, 1.58, 33.29], [1.34, 2.36, 30.92], [-0.01, 3.14, 28.55], [-0.01, 1.58, 26.18], [1.3, 2.34, 23.81], [0.01, 3.09, 19.38], [2.69, 1.58, 33.29], [-1.36, 2.36, 30.92], [2.69, 3.14, 28.55], [2.69, 1.58, 26.18], [-1.36, 2.4, 23.82], [2.49, 3.11, 21.54], [-1.36, 3.92, 33.29], [2.69, 0.02, 30.92], [1.34, 0.81, 28.55], [-1.36, 3.92, 26.18], [2.72, 0.0, 23.82], [1.46, 0.64, 21.55], [1.34, 3.92, 33.29], [-0.01, 0.02, 30.92], [4.04, 0.81, 28.55], [1.34, 3.92, 26.18], [-0.01, 0.02, 23.87], [4.12, 0.98, 21.55]], "relaxed_positions_A": [[0.01, 3.12, 7.03], [4.07, 0.77, 8.48], [1.34, 0.76, 8.48], [2.7, 3.14, 8.48], [-0.0, 3.11, 10.23], [2.7, 1.55, 10.6], [2.69, 4.67, 11.23], [1.35, 2.34, 12.86], [-1.35, 2.34, 12.86], [2.7, 0.0, 12.86], [-0.01, 0.0, 14.51], [-0.01, 3.12, 15.09], [2.7, 1.56, 15.53], [-1.34, 3.88, 17.32], [1.35, 3.89, 17.3], [0.01, 1.55, 17.28], [2.7, 1.55, 18.72], [-0.01, 0.02, 19.67], [0.0, 1.57, 33.29], [1.35, 2.34, 30.92], [0.0, 3.13, 28.56], [0.0, 1.57, 26.18], [1.31, 2.35, 23.8], [0.02, 3.09, 19.36], [2.7, 1.57, 33.29], [-1.35, 2.34, 30.92], [2.7, 3.13, 28.56], [2.7, 1.57, 26.18], [-1.35, 2.38, 23.8], [2.61, 3.11, 21.52], [-1.35, 3.91, 33.29], [2.7, 0.01, 30.92], [1.35, 0.79, 28.56], [-1.35, 3.91, 26.18], [2.7, 0.0, 23.8], [1.39, 0.74, 21.52], [1.35, 3.91, 33.29], [0.0, 0.01, 30.92], [4.05, 0.79, 28.56], [1.35, 3.91, 26.18], [-0.01, 0.02, 23.87], [4.06, 0.87, 21.53]], "largest_force_eV_per_A": 0.015}, "notes_on_the_results": {"warnings": ["The joined cell has rearranged, moving an atom of Al in Al by 2.1 Å, and another search could end elsewhere.", "The crystals have begun to react or mix, and the values include that. These atoms have lost at least half of their shortest bonds to their own crystal, and are bonded to the other: 1 Al of Al (from Al to Rh)."]}, "run_times": ["structure search with the learned potential PET-MAD and D3 (42 atoms): 80 s on 16 vCPUs (Intel Xeon).", "r²SCAN+rVV10 relaxation of a slab in our DFT code, 3 runs (18 to 42 atoms): 84 to 207 s each on 16 vCPUs (AMD EPYC).", "r²SCAN+rVV10 single point of a slab in our DFT code, 3 runs (18 to 42 atoms): 59 to 132 s each on 16 vCPUs (AMD EPYC, Intel Xeon).", "r²SCAN+rVV10 relaxation of a slab in our DFT code, 2 runs (24 to 42 atoms): 30 to 68 s each on 16 vCPUs (AMD EPYC, Intel Xeon).", "r²SCAN+rVV10 single point of a slab in our DFT code, 2 runs (24 to 42 atoms): 32 to 91 s each on 16 vCPUs (Intel Xeon)."]}